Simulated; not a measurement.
{"material": "amorphous B₀.₉Ti₀.₁O₁.₅₅ on 4H-SiC", "family": "amorphous insulators on GaN and silicon carbide", "design": {"channel": "4H-SiC", "host": "B", "guest": "Ti", "share": 0.1, "nitrogen": 0}, "what": "one cell of amorphous B₀.₉Ti₀.₁O₁.₅₅", "formula": "Ti5B46O79", "method": "Quenched from the melt with the learned potential PET-MAD, which also gave the vibrations, and relaxed with its cell in r²SCAN (our DFT code). The gap with vibrations is from one snapshot, so its difference from the gap at rest is noisy. A gap is at Γ. It passes over one filled level for every 20 anions, and up to as many empty ones that are spread over fewer than ten atoms. The optical permittivity is from r²SCAN in VASP.", "check_against_measurements": {"summary": "Barriers for holes were compared with 18 photoemission values from three groups, mostly of simple oxides on GaN. A change of insulator within one group's values was 0.63 eV off, against 1.03 eV for predicting no change, but among the metal oxides alone it was hardly better than predicting no change. Barriers for electrons failed the same check (1.6 eV off, no better than no change), and oxynitrides, the interface's own dipole and the other properties are unchecked.", "properties": {"barrier for holes": {"bar": "missed, with an error in a change of 0.63 eV, where 0.5 was allowed and predicting no change gives 1.03", "least_change_taken_as_resolved": "0.65 eV"}}, "failed": {"barrier for electrons": "an error in a change of 1.63 eV, against a bar of 0.50 and 1.60 for predicting no change"}}, "known_limit": "Against 12 measured cases on GaN and SiC, ten of this method's conduction edges were within about 0.8 eV, as often high as low. MgO's was about 3 eV too low, and that of an oxide of Al and Ti 1.5 eV too high. So a change in the barrier for electrons between insulators was no better than predicting none.", "caveats": ["By our own rule, a cell is partly crystallised if its cations' strongest Bragg peak is over half a perfect crystal's. Glassy ones have 0.15 to 0.4 of it, and some lie between.", "The hybrid's gaps of these glasses can miss those of real films by about 2 eV either way. Silica's is 9.9 eV against a measured 8.9 (Afanas'ev and Stesmans, 2000), and MgO's barriers on GaN are 2.3 eV for holes and 0.1 for electrons, against a measured 1.2 and 2.8 (Supardan and colleagues, 2019)."], "quench_ps": 13.8, "partly_crystallised": false, "density_g_cm3": 1.825, "optical_permittivity_zz": 2.229, "gap_ev": {"r2scan": 4.498, "hse06": 5.886, "dielectric_dependent_pbe0": 8.854, "dielectric_dependent_pbe0_with_vibrations": 8.349}, "cations": {"B": {"anions_around": 3.0, "median_bond_angstrom": 1.367}, "Ti": {"anions_around": 4.6, "median_bond_angstrom": 1.818}}, "largest_force_left_ev_angstrom": 0.052, "structure_from_learned_potential": {"lattice_angstrom": [[12.198, 0.0, 0.0], [0.0, 12.198, 0.0], [0.0, 0.0, 12.198]], "sites_fractional": [["B", 0.0968, 0.4602, 0.0717], ["Ti", 0.5133, 0.0024, 0.97], ["B", 0.3931, 0.4441, 0.2512], ["O", 0.3327, 0.3509, 0.2669], ["O", 0.2645, 0.2835, 0.6724], ["B", 0.5905, 0.8952, 0.5898], ["B", 0.8687, 0.9566, 0.5236], ["O", 0.9101, 0.3181, 0.4813], ["B", 0.2041, 0.7697, 0.3426], ["O", 0.2113, 0.1527, 0.1938], ["O", 0.0195, 0.5516, 0.5426], ["B", 0.4229, 0.0326, 0.3808], ["O", 0.6357, 0.153, 0.3003], ["O", 0.4082, 0.4847, 0.1473], ["B", 0.5813, 0.3921, 0.7526], ["O", 0.9081, 0.5885, 0.9303], ["B", 0.645, 0.7741, 0.4281], ["O", 0.5818, 0.5018, 0.7425], ["O", 0.6187, 0.0022, 0.6097], ["O", 0.0964, 0.3546, 0.286], ["O", 0.8399, 0.4281, 0.0205], ["O", 0.6085, 0.8971, 0.9204], ["Ti", 0.401, 0.2644, 0.8905], ["B", 0.328, 0.7143, 0.8363], ["B", 0.0145, 0.7865, 0.3071], ["O", 0.1934, 0.9968, 0.8541], ["O", 0.8685, 0.8853, 0.6098], ["B", 0.5515, 0.1952, 0.3609], ["O", 0.3898, 0.9237, 0.9614], ["Ti", 0.2087, 0.2995, 0.2052], ["O", 0.725, 0.3547, 0.4411], ["O", 0.8757, 0.6717, 0.4908], ["B", 0.616, 0.3785, 0.4372], ["O", 0.7689, 0.9245, 0.0285], ["O", 0.0335, 0.5245, 0.354], ["O", 0.5616, 0.8446, 0.2091], ["B", 0.4639, 0.7687, 0.6934], ["O", 0.1713, 0.3754, 0.0816], ["O", 0.2249, 0.1173, 0.0082], ["O", 0.281, 0.8312, 0.3943], ["O", 0.8318, 0.4899, 0.5302], ["O", 0.4371, 0.5001, 0.3356], ["B", 0.0662, 0.7437, 0.7859], ["B", 0.7044, 0.0651, 0.5772], ["O", 0.4991, 0.8612, 0.6427], ["O", 0.6869, 0.1622, 0.7981], ["B", 0.387, 0.4433, 0.0461], ["B", 0.8224, 0.3881, 0.4857], ["B", 0.3428, 0.8307, 0.0034], ["O", 0.0368, 0.9483, 0.6738], ["B", 0.5672, 0.6112, 0.749], ["B", 0.6871, 0.6604, 0.9119], ["B", 0.3299, 0.7507, 0.1975], ["O", 0.5306, 0.0131, 0.1176], ["O", 0.6535, 0.8322, 0.5226], ["O", 0.8705, 0.2197, 0.3167], ["O", 0.3977, 0.3335, 0.0223], ["O", 0.7409, 0.303, 0.1306], ["O", 0.9889, 0.1439, 0.4487], ["O", 0.7287, 0.7486, 0.9662], ["B", 0.2922, 0.9048, 0.4799], ["O", 0.9497, 0.9532, 0.444], ["O", 0.379, 0.4885, 0.5239], ["B", 0.0673, 0.963, 0.2167], ["B", 0.7556, 0.0328, 0.0486], ["O", 0.2198, 0.0923, 0.6657], ["O", 0.2316, 0.7224, 0.2444], ["O", 0.7195, 0.5568, 0.9418], ["B", 0.2245, 0.0884, 0.9002], ["B", 0.9597, 0.8673, 0.6737], ["O", 0.4695, 0.1386, 0.9151], ["B", 0.2475, 0.1812, 0.7177], ["B", 0.8243, 0.5243, 0.9655], ["O", 0.4665, 0.1342, 0.3977], ["O", 0.0726, 0.6542, 0.8542], ["O", 0.7057, 0.1733, 0.607], ["O", 0.3112, 0.6067, 0.804], ["O", 0.4233, 0.7106, 0.2429], ["B", 0.9095, 0.5703, 0.5214], ["O", 0.6909, 0.0966, 0.9771], ["B", 0.9231, 0.2275, 0.4161], ["O", 0.2922, 0.4108, 0.8186], ["B", 0.513, 0.9458, 0.205], ["B", 0.5117, 0.7679, 0.2776], ["O", 0.3823, 0.7843, 0.7675], ["B", 0.7082, 0.1832, 0.9055], ["Ti", 0.7596, 0.1906, 0.2266], ["O", 0.0975, 0.7592, 0.3782], ["O", 0.0831, 0.5054, 0.9713], ["B", 0.2618, 0.3889, 0.7098], ["O", 0.2659, 0.1798, 0.8349], ["O", 0.3607, 0.5181, 0.967], ["B", 0.0847, 0.5334, 0.4544], ["B", 0.268, 0.4949, 0.5391], ["O", 0.444, 0.9723, 0.2894], ["B", 0.1842, 0.0857, 0.1081], ["O", 0.2445, 0.8891, 0.5773], ["B", 0.7003, 0.8568, 0.9689], ["O", 0.2299, 0.4693, 0.6414], ["O", 0.7867, 0.0312, 0.5093], ["O", 0.1194, 0.9964, 0.1221], ["O", 0.6605, 0.3329, 0.6998], ["B", 0.4572, 0.4857, 0.4443], ["O", 0.1596, 0.7989, 0.7664], ["O", 0.5656, 0.4704, 0.4764], ["B", 0.0589, 0.4592, 0.2675], ["O", 0.7357, 0.7418, 0.3734], ["O", 0.803, 0.0786, 0.1377], ["O", 0.3086, 0.7439, 0.9425], ["O", 0.9126, 0.7437, 0.3123], ["O", 0.7469, 0.2836, 0.9351], ["B", 0.9956, 0.044, 0.3962], ["O", 0.3326, 0.8255, 0.1145], ["O", 0.1973, 0.5257, 0.4582], ["O", 0.5451, 0.7517, 0.3825], ["B", 0.7739, 0.3383, 0.0306], ["O", 0.0354, 0.8575, 0.2221], ["O", 0.0505, 0.0378, 0.2994], ["B", 0.0195, 0.5837, 0.9203], ["O", 0.5079, 0.6665, 0.6722], ["Ti", 0.181, 0.9408, 0.7052], ["O", 0.0447, 0.5002, 0.1634], ["O", 0.5474, 0.3033, 0.3898], ["B", 0.8426, 0.7182, 0.3948], ["O", 0.5013, 0.3378, 0.8101], ["O", 0.6115, 0.6746, 0.831], ["B", 0.6827, 0.2233, 0.7037], ["B", 0.318, 0.5142, 0.864], ["O", 0.3569, 0.9957, 0.4623], ["O", 0.9678, 0.7744, 0.7368]]}, "structure_after_r2scan": {"lattice_angstrom": [[12.579, -0.093, 0.104], [-0.093, 12.193, 0.053], [0.104, 0.053, 11.867]], "sites_fractional": [["B", 0.0982, 0.4534, 0.063], ["Ti", 0.5188, 0.9915, 0.9698], ["B", 0.4049, 0.4499, 0.245], ["O", 0.3329, 0.3679, 0.2695], ["O", 0.2654, 0.274, 0.6575], ["B", 0.6021, 0.8754, 0.5814], ["B", 0.8766, 0.961, 0.5218], ["O", 0.9034, 0.3377, 0.4848], ["B", 0.1737, 0.7984, 0.3171], ["O", 0.2257, 0.1621, 0.1896], ["O", 0.0253, 0.5468, 0.545], ["B", 0.4177, 0.0425, 0.3943], ["O", 0.6289, 0.169, 0.3193], ["O", 0.4199, 0.4868, 0.1362], ["B", 0.584, 0.3826, 0.7545], ["O", 0.9126, 0.5815, 0.9278], ["B", 0.6508, 0.7377, 0.431], ["O", 0.5988, 0.4917, 0.7615], ["O", 0.6289, 0.9811, 0.6104], ["O", 0.1021, 0.3582, 0.2865], ["O", 0.8402, 0.4201, 0.0178], ["O", 0.6178, 0.8937, 0.9191], ["Ti", 0.4056, 0.2516, 0.8913], ["B", 0.3235, 0.7042, 0.8264], ["B", 0.9841, 0.8212, 0.298], ["O", 0.2041, 0.9858, 0.8522], ["O", 0.876, 0.8825, 0.6044], ["B", 0.5534, 0.1984, 0.3972], ["O", 0.3998, 0.9099, 0.9524], ["Ti", 0.2159, 0.3082, 0.2068], ["O", 0.7218, 0.3715, 0.4587], ["O", 0.908, 0.6784, 0.4809], ["B", 0.6149, 0.388, 0.4629], ["O", 0.7646, 0.9263, 0.0403], ["O", 0.0389, 0.5288, 0.3497], ["O", 0.5413, 0.8592, 0.2664], ["B", 0.4683, 0.7493, 0.6891], ["O", 0.1776, 0.3776, 0.0778], ["O", 0.2489, 0.1111, 0.0028], ["O", 0.2326, 0.8816, 0.3628], ["O", 0.8346, 0.5082, 0.5389], ["O", 0.4635, 0.4975, 0.3255], ["B", 0.0671, 0.7304, 0.7731], ["B", 0.7067, 0.0521, 0.5748], ["O", 0.5109, 0.8352, 0.6295], ["O", 0.6811, 0.1539, 0.798], ["B", 0.394, 0.4398, 0.0364], ["B", 0.8187, 0.4064, 0.4949], ["B", 0.3544, 0.8161, 0.9973], ["O", 0.0324, 0.946, 0.686], ["B", 0.5776, 0.6002, 0.762], ["B", 0.697, 0.6602, 0.9193], ["B", 0.3269, 0.7575, 0.2091], ["O", 0.5334, 0.9909, 0.1195], ["O", 0.6644, 0.821, 0.5065], ["O", 0.8612, 0.2348, 0.3211], ["O", 0.3954, 0.328, 0.0219], ["O", 0.7296, 0.3039, 0.1318], ["O", 0.981, 0.1663, 0.454], ["O", 0.7372, 0.7507, 0.971], ["B", 0.2661, 0.9185, 0.4659], ["O", 0.9613, 0.9733, 0.447], ["O", 0.3788, 0.5101, 0.5087], ["B", 0.0558, 0.9951, 0.2122], ["B", 0.7474, 0.0338, 0.0608], ["O", 0.2142, 0.0849, 0.6549], ["O", 0.22, 0.742, 0.2306], ["O", 0.7286, 0.5581, 0.953], ["B", 0.2416, 0.0771, 0.8933], ["B", 0.9623, 0.8611, 0.6705], ["O", 0.477, 0.1317, 0.9211], ["B", 0.2527, 0.1715, 0.7045], ["B", 0.829, 0.5202, 0.9678], ["O", 0.4775, 0.1263, 0.4367], ["O", 0.0718, 0.6354, 0.8352], ["O", 0.6979, 0.161, 0.601], ["O", 0.2997, 0.5978, 0.7946], ["O", 0.396, 0.7301, 0.2921], ["B", 0.9214, 0.5762, 0.524], ["O", 0.6869, 0.0944, 0.9839], ["B", 0.9151, 0.2467, 0.42], ["O", 0.2958, 0.4, 0.8076], ["B", 0.4992, 0.9535, 0.2231], ["B", 0.496, 0.767, 0.3153], ["O", 0.38, 0.7708, 0.7522], ["B", 0.7032, 0.1786, 0.9069], ["Ti", 0.749, 0.1994, 0.2384], ["O", 0.0703, 0.7759, 0.3475], ["O", 0.0783, 0.4875, 0.9569], ["B", 0.2659, 0.3786, 0.6968], ["O", 0.2844, 0.165, 0.8211], ["O", 0.3706, 0.5107, 0.9512], ["B", 0.0892, 0.5367, 0.452], ["B", 0.2713, 0.5026, 0.5269], ["O", 0.4286, 0.0135, 0.2831], ["B", 0.1969, 0.0942, 0.1046], ["O", 0.2231, 0.8821, 0.5637], ["B", 0.7052, 0.8573, 0.9734], ["O", 0.2358, 0.4594, 0.6271], ["O", 0.7917, 0.0271, 0.507], ["O", 0.1191, 0.0162, 0.1183], ["O", 0.6553, 0.3224, 0.6936], ["B", 0.4656, 0.4979, 0.4407], ["O", 0.1573, 0.7904, 0.761], ["O", 0.5651, 0.4835, 0.4876], ["B", 0.0626, 0.4605, 0.2638], ["O", 0.7374, 0.6849, 0.3926], ["O", 0.7873, 0.0821, 0.1532], ["O", 0.3078, 0.7355, 0.9359], ["O", 0.8817, 0.7867, 0.3193], ["O", 0.7428, 0.2797, 0.9321], ["B", 0.9955, 0.0698, 0.3977], ["O", 0.3647, 0.8022, 0.1112], ["O", 0.1986, 0.5377, 0.4509], ["O", 0.5518, 0.71, 0.3926], ["B", 0.7692, 0.3349, 0.0291], ["O", 0.0003, 0.8995, 0.2156], ["O", 0.0479, 0.0717, 0.296], ["B", 0.0188, 0.5687, 0.9079], ["O", 0.5112, 0.6457, 0.6864], ["Ti", 0.1744, 0.9347, 0.7013], ["O", 0.0456, 0.4953, 0.155], ["O", 0.5478, 0.3015, 0.4396], ["B", 0.8424, 0.7161, 0.3997], ["O", 0.4991, 0.3292, 0.8059], ["O", 0.623, 0.6708, 0.8374], ["B", 0.6763, 0.2128, 0.6991], ["B", 0.3191, 0.5044, 0.8515], ["O", 0.3479, 0.9944, 0.4678], ["O", 0.9727, 0.761, 0.7221]]}, "run_times": ["r²SCAN and HSE06 on the channel's crystal in our DFT code (8 atoms): 8 s on 16 vCPUs (Intel Xeon).", "melt, quench and vibrations of the glass with PET-MAD, 6 runs (130 atoms): 2,050 to 2,421 s each on 4 vCPUs (Intel Xeon).", "r²SCAN relaxation of the glass in our DFT code, 6 runs (130 atoms): 234 to 874 s each on 16 vCPUs (AMD EPYC).", "levels of the glass in our DFT code, once with HSE06 and twice with dielectric-dependent PBE0, 6 runs (130 atoms): 256 to 439 s each on 16 vCPUs (AMD EPYC).", "melt and quench of the insulator on the channel with PET-MAD, 10 runs (300 atoms): 1,694 to 3,412 s each on 16 vCPUs (AMD EPYC).", "r²SCAN relaxation of the stack in our DFT code, 10 runs (396 atoms): 283 to 618 s each on 16 vCPUs (Intel Xeon)."]}